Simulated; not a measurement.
{"formula": "Ca3PaNp2N6", "space_group": "C2/m", "property": "relaxed structure and formation energy", "method": {"name": "r²SCAN", "program": "dft", "known_error": "On compounds of Pa to Cm in our tests, with or without rVV10, it missed over 50 measured formation enthalpies by 0.07 to 0.08 eV per atom and 147 volumes by 2.2% on average."}, "notes": ["A learned potential took the relaxation's first steps, and DFT finished it. No distortion of lower symmetry was looked for, except any that an order of spins or orbitals brings, so the crystal may be unstable against one.", "The values with spin–orbit coupling rest on a further run, with no atom moved and the spins started along c. All the others leave it out. With Pa to Cm we haven't tested the coupling's effect on the formation energy against measurement, and it can differ much between functionals and between programs.", "The hull is built from a list of measured and predicted phases of these elements, in the same method. Most of those were relaxed by a learned potential and then loosely by DFT, which in a few left the potential's cell as it was.", "In our tests the cohesive energies of Th to Cm missed by up to 1 eV per atom.", "The states at the Fermi level are averaged over about 0.1 eV.", "A label such as Ca1 counts that element's sites, in the structure's order.", "The formation energy is relative to fcc Ca, tetragonal Pa, α-Np and N₂ molecules.", "Our list of phases has no other structure of this formula, so none was compared.", "Few compounds of Pa have been made, so a missing competing phase is likelier than usual.", "A partly filled 5f shell has several states in r²SCAN, and a calculation can end in one that is up to 0.1 eV per atom above the lowest, with another gap and another ranking of the magnetic orders. In our tests, r²SCAN's volumes for metals with moments on uranium, plutonium or americium ran from 6% too small to 15% too large.", "The moments on neptunium are the spins alone, without the orbital moment, which opposes the spin and is usually as large or larger. The real moments on neptunium, and their order, may be quite different, and in many such metals they vanish.", "Protactinium and neptunium have no stable isotopes, so this crystal is radioactive.", "DFT can miss strong correlation in the 5f bands of protactinium and neptunium, so the real states at the Fermi level may be quite different.", "r²SCAN can give a metal moments that are too large, or that the real one lacks, and can choose the wrong order."], "structure": {"cell": {"a": 6.125, "b": 10.607, "c": 6.069, "beta": 109.66}, "sites": [["Ca", "2a", 0, 0, 0], ["Ca", "4g", 0, 0.3331, 0], ["Pa", "2d", 0, 0.5, 0.5], ["Np", "4h", 0, 0.1666, 0.5], ["N", "4i", 0.2496, 0, 0.7188], ["N", "8j", 0.2354, 0.3383, 0.7204]], "relaxed_in": "r²SCAN", "before_relaxation": {"source": "a calculated one from the Alexandria database", "space_group": "C2/m", "cell": {"a": 6.088, "b": 10.545, "c": 6.063, "beta": 109.54}, "sites": [["Ca", "2a", 0, 0, 0], ["Ca", "4g", 0, 0.332, 0], ["Pa", "2d", 0, 0.5, 0.5], ["Np", "4h", 0, 0.1665, 0.5], ["N", "4i", 0.2402, 0, 0.7154], ["N", "8j", 0.2373, 0.3343, 0.715]]}}, "values": {"formation_energy_eV_per_atom": -1.585, "energy_above_hull_meV_per_atom": 20, "cohesive_energy_eV_per_atom": 5.76, "band_gap_eV": 0.0, "states_at_fermi_level_per_eV_per_atom": 0.17, "unenhanced_sommerfeld_coefficient_mJ_per_K2_per_mol_of_atoms": 0.41, "density_g_per_cm3": 8.13, "volume_Å3_per_atom": 15.47, "magnetic_order": "ferromagnetic", "kind_of_order_is_decided_in_this_method": true, "net_moment_μB_per_formula_unit": 7.0, "formation_energy_with_spin_orbit_eV_per_atom": -1.593, "band_gap_with_spin_orbit_eV": 0.0, "states_at_fermi_level_with_spin_orbit_per_eV_per_atom": 0.2, "dimensions_of_bonding": 3, "is_polar": false, "nearest_neighbours_Å": {"Pa–N": 2.34, "Np–N": 2.42, "Ca–N": 2.57}, "neighbours": {"Ca1": "6 N (4 at 2.57 and 2 at 2.65 Å) [CaN₆ octahedron, angles 84 to 96°]", "Ca2": "6 N (2 at 2.57, 2 at 2.58 and 2 at 2.64 Å) [CaN₆ octahedron, angles 84 to 95°]", "Pa": "6 N (2 at 2.34 and 4 at 2.35 Å), 6 Ca at 3.51 Å and 6 Np at 3.54 Å [PaN₆ octahedron, angles 86 to 94°]", "Np": "6 N (4 at 2.42 and 2 at 2.43 Å), 6 Ca at 3.51 Å, 3 Np (1 at 3.53 and 2 at 3.54 Å) and 3 Pa at 3.54 Å [NpN₆ octahedron, angles 83 to 96°]", "N1": "1 Pa at 2.34 Å, 2 Np at 2.42 Å and 3 Ca (2 at 2.58 and 1 at 2.65 Å)", "N2": "1 Pa at 2.35 Å, 2 Np at 2.42 and 2.43 Å and 3 Ca (2 at 2.57 and 1 at 2.64 Å)"}, "shortest_distances_of_other_pairs_Å": {"Ca–Ca": 3.53}, "lowest_mixture_of_other_formulas": [{"formula": "Ca2PaN3", "space_group": "Fddd", "share_of_atoms": 0.5, "formation_energy_eV_per_atom": -1.677, "structure_is_by_analogy": true}, {"formula": "CaNpN2", "space_group": "R-3m", "share_of_atoms": 0.333, "formation_energy_eV_per_atom": -1.523, "structure_is_from": "OQMD"}, {"formula": "NpN", "space_group": "Fm-3m", "share_of_atoms": 0.167, "formation_energy_eV_per_atom": -1.555, "structure_is_from": "the Materials Project"}], "energy_above_that_mixture_meV_per_atom": 20}, "notes_on_the_results": {"notes": ["Through its 6 N, each Ca shares edges with 6 Ca, 2 Pa and 4 Np, and corners with 2 Pa and 4 Np. Through its 6 N, Pa shares edges with 6 Ca and 6 Np, and corners with 6 Ca. Through its 6 N, Np shares edges with 6 Ca, 3 Pa and 3 Np, and corners with 6 Ca.", "A distortion to a lower symmetry shifts atoms by up to 0.06 Å, which is averaged out in the structure that is given. Before that averaging, half of Np has 6 N (2 at 2.42, 2 at 2.45 and 2 at 2.48 Å) and half has 6 N at 2.37 to 2.43 Å."]}, "run_times": {"relaxation_and_ground_state": ["The learned potential PET-OMat, first guess at the structure, which DFT may not use (12 atoms): 13 s on 4 vCPUs (AMD EPYC).", "r²SCAN single point (12 atoms, 60 k-points, spin-polarised): 4.5 min on 4 vCPUs (Intel Xeon).", "r²SCAN single point, 23 runs: from 17 s (12 atoms, 294 k-points, light settings) to 12 min (48 atoms, 84 k-points, spin-polarised, light settings) on 16 vCPUs, summing to 1.7 h.", "r²SCAN single point, 4 runs (spin-polarised): from 4.6 min (24 atoms, 144 k-points, light settings) to 2.3 h (48 atoms, 128 k-points) on 32 vCPUs (Intel Xeon), summing to 4.5 h.", "r²SCAN relaxation, 8 runs (spin-polarised): from 5.6 min (12 atoms, 6×6×6 k-mesh, 10 steps) to 4.2 h (48 atoms, 128 k-points, 12 steps) on 16 vCPUs (Intel Xeon), summing to 8.1 h.", "r²SCAN relaxation, 2 runs (spin-polarised, 11 steps): 52 min (24 atoms, 108 k-points) and 3.3 h (48 atoms, 72 k-points) on 32 vCPUs (Intel Xeon).", "r²SCAN relaxation, with its SCF unconverged, 3 runs (spin-polarised): from 4.2 min (24 atoms, 108 k-points) to 31 min (48 atoms, 128 k-points) on 16 vCPUs, summing to 44 min.", "r²SCAN single point, with its SCF unconverged, 3 runs (48 atoms, spin-polarised): from 12 min to 63 min (both of those: 84 k-points, light settings) on 16 vCPUs (Intel Xeon), summing to 1.7 h.", "r²SCAN relaxation, out of memory (48 atoms, 128 k-points, spin-polarised): 7 s on 32 vCPUs (Intel Xeon).", "r²SCAN single point with band energies, 4 runs (48 atoms, 128 k-points, bands at 107 k-points, spin-polarised): 44 to 78 min each on 16 vCPUs (Intel Xeon), summing to 4.2 h.", "r²SCAN single point with band energies, 4 runs (48 atoms, 128 k-points, spin-polarised): from 1.9 h (bands at 107 k-points) to 2.7 h (bands at 68 k-points) on 32 vCPUs (Intel Xeon), summing to 9.1 h.", "r²SCAN single point with band energies, with its SCF unconverged, 2 runs (48 atoms, 128 k-points, bands at 107 k-points, spin-polarised): 99 min to 2.3 h each on 16 vCPUs (Intel Xeon).", "r²SCAN single point with density of states (48 atoms, 30 k-points, 240-point k-mesh for the density of states, spin-polarised): 12 min on 16 vCPUs (Intel Xeon).", "r²SCAN+SOC single point with density of states (48 atoms, 30 k-points, 240-point k-mesh for the density of states): 3.2 h on 16 vCPUs (Intel Xeon).", "Together these used 950 vCPU-hours."]}}